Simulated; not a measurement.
{"formula": "V2GeC", "space_group": "P6_3/mmc", "property": "the optical frequencies, with the atoms that move in each", "method": {"name": "lattice dynamics at Γ, starting from the crystal as relaxed in vdW-DF2", "program": "VASP 6.6.1", "run_in": "vdW-DF2", "as_run": ["VASP calculated the vibrations at Γ from displacements in vdW-DF2, for the relaxed crystal."], "in_general": "The harmonic frequencies at the zone centre of the primitive cell are calculated in the ground state's own method and magnetic order, for a metal or an insulator. They leave out the longitudinal shift, anharmonicity and the rest of the zone, so they can't show that a crystal is stable. Against 15 or more crystals' measurements, r²SCAN's and HSE06's highest frequency was typically 2 or 3% off, more if soft. Our DFT code gives the force constants, or VASP the forces on displaced atoms, from which our own scripts take them. The scripts impose the crystal's symmetry and the acoustic sum rule, and find the modes."}, "notes": ["VASP calculated the vibrations at Γ from displacements in vdW-DF2, for the relaxed crystal."], "values": {"lowest_optical_vibration_at_Γ_in_cm⁻¹": 102, "highest_vibration_at_Γ_without_the_longitudinal_shift_in_cm⁻¹": 606}, "structure": {"cell": {"a": 3.099, "c": 12.307}, "sites": [["V", "4f", "1/3", "2/3", 0.5863], ["Ge", "2c", "1/3", "2/3", 0.25], ["C", "2a", 0, 0, 0]], "relaxed_in": "vdW-DF2", "starting_structure": "a calculated one from the Materials Project"}, "notes_on_the_results": {"notes": ["Optical vibrations at Γ in cm⁻¹, each with the element that has the largest share of its kinetic energy: 102 (×2, 98% Ge), 102 (×2, 90% V), 135 (×2, 61% Ge), 140 (92% V), 177 (89% Ge), 230 (×2, 98% V), 236 (×2, 100% V), 253 (61% Ge), 283 (100% V), 307 (89% V), 551 (92% C), 551 (91% C), 605 (×2, 91% C), 606 (×2, 90% C).", "Each element's frequency in cm⁻¹, if one of its atoms moved in every primitive cell, all in step, with the other atoms held, as a root mean square over sites and directions: V 232, Ge 143 and C 561. That leaves out the forces between an atom and its own copies, the nearest 3.1 Å away, so an atom that moved alone could be far faster. The root mean square of all the frequencies at Γ, with the three acoustic ones as zero, is 333 cm⁻¹."]}, "run_times": {"this_calculation": ["VASP, vdW-DF2 forces in one displaced cell for Γ phonons, 5 runs (8 atoms, 1,024 k-points): 3.8 to 8.8 min each on 16 vCPUs (AMD EPYC), summing to 31 min."]}}